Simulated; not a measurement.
{"formula": "La2Au5Ge3", "space_group": "Ibam", "property": "plasma frequency and Fermi velocity", "method": {"name": "r²SCAN", "program": "The DFT code and BoltzTraP2 26.3.1", "known_error": "In our tests on 28 metals, its plasma frequencies missed the measured ones by 13% in the median and were mostly too high, most of all in the magnets Fe and FeSn, at 1.7 and 2.6 times the measured."}, "notes": ["BoltzTraP2 interpolated the bands from 1718 irreducible k-points. The sums over the Fermi surface are at 300 K, without spin–orbit coupling. The plasma frequency is Drude's, unscreened. All electrons are taken to have one mean free path λ, which isn't calculated. Correlations that make electrons heavier are left out."], "structure": {"cell": {"a": 10.377, "b": 12.899, "c": 6.359}, "sites": [["La", "8j", 0.2426, 0.3713, 0], ["Au", "4a", 0, 0, 0.25], ["Au", "8g", 0, 0.2334, 0.25], ["Au", "8j", 0.1242, 0.6195, 0], ["Ge", "4b", 0.5, 0, 0.25], ["Ge", "8j", 0.1373, 0.1202, 0]], "relaxed_in": "r²SCAN", "starting_structure": "a calculated one from the Alexandria database"}, "values": {"plasma_frequency_eV": 3.27, "rms_fermi_velocity_1e5_m_per_s": 4.68, "resistivity_times_mean_free_path_1e-16_ohm_m2": 22.8, "lowest_plasma_frequency_eV": 3.2, "highest_plasma_frequency_eV": 3.33, "resistivity_times_mean_free_path_along_best_axis_1e-16_ohm_m2": 22.0, "resistivity_times_mean_free_path_along_worst_axis_1e-16_ohm_m2": 23.4}, "ground_state": {"method": "r²SCAN", "program": "dft", "energy_above_hull_meV_per_atom": 6, "magnetic_order": "none"}, "notes_on_the_results": {"notes": ["The plasma frequency is 3.33 eV along c, 3.26 along b and 3.20 along a, with a root mean square of 3.27. On their own k-mesh, these sums have 0.40 states per eV and atom at the Fermi level.", "The resistivity times λ is 22.0 × 10⁻¹⁶ Ω m² along c, 23.1 along b and 23.4 along a, with a harmonic mean of 22.8."]}, "run_times": {"this_property": ["r²SCAN single point with band energies, 10 runs (20 atoms, 96 k-points): from 27 s (bands at 38 k-points) to 5.2 min (bands at 859 k-points) on 16 vCPUs (Intel Xeon), summing to 26 min.", "BoltzTraP2, band interpolation and Boltzmann transport, 5 runs (20 atoms, 8 bands): from 3 s (38 irreducible k-points) to 20 s (1,718 irreducible k-points) on 4 vCPUs (AMD EPYC), summing to 40 s.", "Together these used 7.1 vCPU-hours."]}}